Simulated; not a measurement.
{"formula": "Ba3Sr3AgZn2", "space_group": "P-62m", "property": "electric field gradients and quadrupole couplings", "method": {"name": "r²SCAN", "program": "dft", "known_error": "These runs use the DFT code's usual PAW data, as the ground state did."}, "notes": ["The gradients are for atoms at rest. Vzz is the tensor's principal value of largest size. A coupling is the size of eQVzz/h, for the isotope's tabulated quadrupole moment Q (Stone, IAEA, INDC(NDS)-0833, 2021).", "The gradients are those of the magnetic state, whose order, uneven filling of the orbitals or slight distortion can give a site a gradient or an asymmetry that the structure's symmetry forbids. Where it makes a site's atoms differ, the largest is given. An NQR line leaves out the hyperfine field of that order, which would split it.", "The remaining notes are on the crystal's structure and ground state.", "r²SCAN can give a metal moments that are too large, or that the real one lacks, and can choose the wrong order."], "caution": "Some of these results are doubtful; see the notes after them.", "values": {"sites": {"Ba": {"Vzz_1e21_V_per_m2": 4.74, "asymmetry": 0.59, "isotope": "137Ba", "quadrupole_coupling_size_MHz": 27.0, "highest_NQR_line_MHz": 14.3}, "Sr": {"Vzz_1e21_V_per_m2": -1.85, "asymmetry": 0.52, "isotope": "87Sr", "quadrupole_coupling_size_MHz": 13.6, "highest_NQR_line_MHz": 2.22}, "Ag": {"Vzz_1e21_V_per_m2": -3.5, "asymmetry": 0.02}, "Zn": {"Vzz_1e21_V_per_m2": -1.85, "asymmetry": 0.04, "Vzz_axis": "along c", "isotope": "67Zn", "quadrupole_coupling_size_MHz": 5.47, "highest_NQR_line_MHz": 1.64}}}, "structure": {"cell": {"a": 8.773, "c": 5.502}, "sites": [["Ba", "3f", 0.4007, 0, 0], ["Sr", "3g", 0.738, 0, 0.5], ["Ag", "1a", 0, 0, 0], ["Zn", "2d", "1/3", "2/3", 0.5]], "relaxed_in": "r²SCAN", "starting_structure": "a calculated one from the Alexandria database"}, "ground_state": {"method": "r²SCAN", "program": "dft", "energy_above_hull_meV_per_atom": null, "magnetic_order": "ferrimagnetic", "kind_of_order_is_decided_in_this_method": false}, "notes_on_the_results": {"notes": ["At Ba, Sr and Ag, a coarser mesh of k-points may change the gradient by up to a quarter, or by 0.04 × 10²¹ V/m² where it is small.", "The remaining notes are on the crystal's structure and ground state.", "The magnetic order is undecided, since no other order was obtained on this structure.", "We don't give the energy above the hull, which is in doubt."]}, "run_times": {"this_property": ["r²SCAN single point with electric field gradients (18 atoms, 288 k-points, spin-polarised): 7.5 min on 16 vCPUs (Intel Xeon).", "r²SCAN single point with electric field gradients on a coarser k-mesh as a check (18 atoms, 144 k-points, spin-polarised): 3.6 min on 16 vCPUs (Intel Xeon).", "Together these used 3.0 vCPU-hours."]}}